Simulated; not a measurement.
{"formula": "BeZnSn2As4", "space_group": "I-4", "property": "Bader charges", "method": {"name": "r²SCAN, with Bader's analysis of the density", "program": "our DFT code", "known_error": "In our tests on over 100 crystals, our DFT code's and VASP's mean charges of an element differed by 0.01 e in the median, and by about 0.3 e at most, in perchlorates, where our DFT code's match a calculation with all the electrons."}, "notes": ["A Bader charge is not an oxidation state: in a salt it's usually smaller, and in an alloy it also counts how the atoms share the space.", "Our own script averages the atoms' charges, and gives any maximum of the density on a bond between two like atoms of a non-metal or metalloid to those atoms.", "The values leave out spin–orbit coupling.", "The remaining notes are on the crystal's structure and ground state.", "With spin–orbit coupling a gap in r²SCAN is usually too narrow, so it needn't be nearer the real one than the gap without."], "values": {"mean_charges_e": {"Be": 1.57, "Zn": 0.57, "Sn": 0.81, "As": -0.94}, "mean_basin_volumes_Å3": {"Be": 2.8, "Zn": 15.8, "Sn": 24.4, "As": 30.6}}, "structure": {"cell": {"a": 5.73, "c": 11.554}, "sites": [["Be", "2a", 0, 0, 0], ["Zn", "2c", 0, 0.5, 0.25], ["Sn", "2b", 0, 0, 0.5], ["Sn", "2d", 0, 0.5, 0.75], ["As", "8g", 0.2119, 0.2363, 0.1197]], "relaxed_in": "r²SCAN", "starting_structure": "a calculated one from the Open Quantum Materials Database"}, "ground_state": {"method": "r²SCAN", "program": "our DFT code", "energy_above_hull_meV_per_atom": 5, "magnetic_order": "none"}, "notes_on_the_results": {"notes": ["The remaining notes are on the crystal's structure and ground state.", "At its size, the gap in r²SCAN is typically 20 to 40% too narrow, by our tests, and can be under half the real one."]}, "run_times": {"this_property": ["Our DFT code, r²SCAN single point with Bader charges (8 atoms, 200 k-points): 21 s on 4 vCPUs (Intel Xeon)."]}}